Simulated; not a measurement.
{"title": "A matched pair for the selective deposition of Ru: Ru(EtCp)₂, with Et₂S as the inhibitor, on Ru(0001) and on Si₃N₄", "precursor": "Ru(EtCp)₂ [bis(ethylcyclopentadienyl)ruthenium]", "inhibitor": "Et₂S [diethyl sulfide]", "co-reactant": "H₂ [hydrogen]", "series": ["Selective deposition: Ru(EtCp)₂ [bis(ethylcyclopentadienyl)ruthenium], after each inhibitor, on two surfaces. The first is bare Ru(0001), and the second is amorphous Si₃N₄ with 4.3 NH₂ and 4.3 NH per nm²"], "method": "Plane-wave PAW DFT, on periodic slabs. Learned potentials quenched any glass and proposed the poses and paths, and r²SCAN+rVV10 refined the lowest, so it gives the structures, bond lengths and charges. The other functionals' energies are single points on those structures, with hybrids only where the slab has a gap. A lower pose or path may exist, and only a few sorts of first reaction were searched. On a layer those were up to three sorts at what is left of the surface, and one attack on the inhibitor.", "known_errors": "Such calculations failed our test of whether they predict a measured selectivity. A kinetic rule, which we fixed beforehand, turned their energies into a call of growth on one surface, on the other, or with no selectivity. It was right for 22 of 50 published cases (44%), where always saying “no selectivity” is right for 25. Of the 25 selective cases it got 6 and had 3 backwards, and it called 9 of the other 25 selective. Where all the functionals agreed it was right for 19 of 38. On 24 further cases it got 11, as does that same guess. This tests the slabs, the energies and that rule together, and says nothing of any one energy's accuracy. The simpler comparisons of rates that are given here weren't tested themselves, and neither they nor the methods' agreement should be read as a forecast of whether or where a film grows. Each surface is one small, ideal patch, which is taken to stay as it is. A rate is that of the most reactive site that was found, however scarce, so a face with few such sites can seem as reactive as one with many. Steps, grain boundaries, dirt, later reactions, the precursor's decomposition in the gas and the growth of nuclei are left out, so a ratio of first steps' rates isn't a film's selectivity. This method's transition states missed our check against measurements: r²SCAN+rVV10 put 18 of 19, mostly of small molecules on silicon and metals, lower against the gas than experiments do, and was off by 0.38 eV on average (76% of their mean size, or 3.7 decades in a rate at 250 °C), and rev-vdW-DF2 by 0.30 eV (59%). A second check judged r²SCAN+rVV10's mean errors by pass marks that we fixed beforehand. Its measurements are mostly of small molecules, and its desorptions mostly of weakly bound ones, near 200 K. The 55 free-energy barriers to desorption from metals were 22% off, mostly too high, which passes, but is no better than guessing one value for all (rev-vdW-DF2 was 30% off, mostly too low, and misses). Without Au and Ag r²SCAN+rVV10's error is 32%, which would miss. The 31 on bare oxides and graphite were 18% off, which passes (rev-vdW-DF2 was 29% off, and misses). The 20 prefactors of desorption were 1.5 decades off, mostly too high, which only just passes, but is no better than guessing one value for all. The 16 free-energy barriers to a first reaction on metals were 26% off, mostly too low, which misses (rev-vdW-DF2 was 26% off, mostly too low, and misses). The 14 free-energy barriers to a layer's decomposition on metals were 51% off, mostly too high, which misses, and is no better than guessing one value for all (rev-vdW-DF2 was 50% off, and misses). The worst was four times too high, in a perfect layer that left its fragments no free site, and 3 more layers gave no value. The 10 chances that a precursor reacts at a collision were 4.2 decades off, too high in 8, which misses, and is no better than guessing one value for all (rev-vdW-DF2 was 4.0 decades off, too high in 8, and misses). About half of those references are our estimates from the dose that saturates a face, whereas the calculation is for its best site. The 12 chances that H₂ or CH₄ reacts at a collision with a metal were 1.6 decades off, too high in 12, which passes (rev-vdW-DF2 was 1.0 decades off, too high in 10, and passes). The 43 full layers' densities were 27% off, which misses. On metals the outcome was right for 42 of 43 molecules that react on heating, and 18 of 27 that leave whole, which misses. Another 5 of its slowest cases hadn't ended. No rate was checked for a precursor of Mo, Ru or Hf, on a native oxide, or for any precursor on a layer. The Si₃N₄ slab isn't in its lowest form. The values here count from the slab as it was prepared, unless they say otherwise.", "definitions": "Energies are electronic ones, in eV, with no zero-point term. A binding energy, a top and a reaction energy count from the surface and the molecule apart, and are negative where they lie lower. A reaction's top is its highest saddle, or what stands in for one, and its products may lie higher still. Its barrier is that top above the whole molecule's bound state, as it's given. No barrier was searched between that state and the gas or a path's start, so the desorption barrier is taken as the binding's size. A reaction's values are those of the site where its path was followed, and its product may lie lower at another. A table of the fastest reaction's rates takes each method's own fastest at each temperature. But on a layer each reaction's way in from the gas was followed too, and gives the top where it's the harder step. A layer's loss counts from the intact layer, with any co-reactant apart. It's that of one of the better-held molecules, so a weaker one may go sooner, and the last ones later. A method that has no value for it is given r²SCAN+rVV10's in the fates. Those and the uptakes are a freshly dosed layer's, before any co-reactant. A star marks what is bound to the surface, and ·H a molecule or ligand that has taken up a hydrogen.", "rates": {"about": "Rates are by transition-state theory, from each named method's energies on r²SCAN+rVV10's structures, with a value for each temperature. The spread is the range of the methods' logarithms. rev-vdW-DF2 and optB88-vdW are close kin, so their agreement shows little. Gases are ideal, with their translation, rigid rotation, symmetry number and spin. Calculated vibrations are r²SCAN+rVV10's harmonic ones, of the whole molecule and of the surface's light atoms that it engages. A small imaginary one counts as real, and any under 50 cm⁻¹ is raised to that. Estimated vibrations come from a rule of ours, which turns a gas's rigid motions into soft vibrations and is fitted to calculated ones, so their prefactors are only typical ones. On 919 calculated states, most of them outside that fit, it misses the free energy's thermal part by 12% on average (about 13-fold in a rate at 280 °C), and by far more with bulky ligands, so it's shifted to match a like calculated state where there is one. For a bulky precursor that is bonded or reacting on an insulator's layer, that shift instead comes from fits of ours to how tightly its structure is held, made on about 4,000 calculated states. With each face left out in turn, they miss those states' thermal part by 5% on average (about threefold in a rate at 250 °C). They're less sure in the most crowded states, and at a top that is no saddle. On a conductor's layer the same fits are used, and are less sure, since they were made on insulators. They're corrected there by half of their mean miss on the clean face, for that precursor or else for others. Every site is taken to cover 0.2 nm², to match the calculated one, to ignore its neighbours and to trap each molecule that strikes it while it's empty. Desorption follows from that by detailed balance. “At once” marks a constant over kT/h, about 10¹³ s⁻¹, where this theory fails and no spread is given. A reaction's rate is how fast an unreacted site is converted for good, if that were its only reaction. A product can fall back until its by-product leaves, or until a further step uses it up, which is assumed to take a second. Only the time that a site spends unreacted is counted, so a rate can exceed that step's. A layer's group that leaves as a molecule counts as lost only once it's in the gas. An H atom that splits off an arriving molecule on a metal is assumed not to return. The rate includes the wait for a molecule, so it can't exceed the collisions, and methods that all reach that limit may still differ on the barrier. Tunnelling, other conformers and a weakly bound molecule's free gliding are left out, so the spread isn't the whole error. These are single steps on an ideal face, and not rates of growth.", "celsius": [150, 250, 350], "pressures_Pa": {"precursor": 10, "inhibitor": 100, "co-reactant": 100}}, "surfaces": {"Ru(0001)": {"is": "bare Ru(0001)", "work_function_eV": {"r²SCAN+rVV10": 5.15}}, "Si₃N₄": {"is": "amorphous Si₃N₄ with 4.3 NH₂ and 4.3 NH per nm²", "note": "This is one patch of 1.2 nm² of one glass, whose sites differ from each other and from other patches'. Its top has tetrahedra that share an edge, which may be unusually reactive.", "slab's_band_edges_from_the_vacuum_eV": {"r²SCAN+rVV10": {"highest_filled": -4.53, "lowest_empty": -0.76}, "HSE06-D3(BJ)": {"highest_filled": -5.15, "lowest_empty": -0.75}}}}, "precursor_on_the_clean_surfaces": {"Ru(0001)": {"doubts": ["Some of these results are doubtful; see the notes after them."], "whole_molecule": {"held_by": "3 bonds between its Ru and the face's Ru and 5 bonds between its C and the face's Ru", "shortest_distances_Å": {"its Ru to the face's Ru": 2.56, "its C to the face's Ru": 2.14}, "its_most_stretched_bond": "Ru–C, by 114%", "bader_charge_of_the_bound_molecule_e": -0.38, "binding_energy_eV": {"r²SCAN+rVV10": -3.15, "rev-vdW-DF2": -2.7, "optB88-vdW": -2.62, "spread": "0.53 eV (17%)"}, "vibrations": "calculated", "desorption": {"log10_prefactor_per_second_at_250_C": 18.1, "log10_rate_constant_per_second": {"r²SCAN+rVV10": [-20.3, -13.0, -8.0], "rev-vdW-DF2": [-15.0, -8.6, -4.3], "optB88-vdW": [-14.0, -7.9, -3.7], "spread": [6.3, 5.1, 4.3]}}}, "fastest_reaction_by_r²SCAN+rVV10_at_250_C": {"equation": "Ru(EtCp)₂ → C₁₄H₁₇Ru* + H*, by C–H scission", "doubts": ["Its top is the highest structure on the lowest way through all that DFT's search calculated, and may be no true saddle.", "Some of these results are doubtful; see the notes after them."], "sort": "scission of one of its C–H bonds", "lengths_at_its_top_Å": {"C–H, parting": 1.44}, "bader_charge_of_the_gas's_atoms_at_its_end_e": -0.59, "barrier_eV": {"r²SCAN+rVV10": 0.21, "rev-vdW-DF2": 0.18, "optB88-vdW": 0.22, "spread": "0.04 eV (19%)"}, "reaction_energy_eV": {"r²SCAN+rVV10": -3.94, "rev-vdW-DF2": -3.44, "optB88-vdW": -3.31, "spread": "0.63 eV (16%)"}, "vibrations": "calculated", "log10_prefactor_per_second_at_250_C": 13.0, "notes_on_the_results": {"doubts": ["An approximate top stands in for its transition state, so its rate is rough.", "On its path the molecule comes near its periodic image, so the values include that contact."]}}, "log10_rate_of_the_fastest_reaction_per_site_per_second": {"r²SCAN+rVV10": [4.2, 4.1, 4.1], "rev-vdW-DF2": [4.2, 4.1, 4.1], "optB88-vdW": [4.2, 4.1, 4.1], "spread": [0.0, 0.0, 0.0]}, "other_reactions": [{"equation": "Ru(EtCp)₂ → Ru(EtCp)* + EtCp*", "no_result": "DFT followed it, but its top, its product or its rate was unsound, so its values are left out. As calculated it wasn't clearly faster than those that are given, though it might be."}], "notes_on_the_results": {"doubts": ["The bound molecule comes within 2.3 Å of its periodic image, so its energy includes that contact.", "The bound molecule has a bond far longer than in the gas (Ru–C, by 114%), so it's only loosely called whole. Its binding, and the barriers that count from it, are those of a molecule that has already opened or partly come apart."]}}, "Si₃N₄": {"cell": "1.16 nm², 105 atoms before the gas, 1×1 k-points and 510 eV", "doubts": ["Some of these results are doubtful; see the notes after them."], "whole_molecule": {"held_by": "no bond or hydrogen bond, going by distances", "shortest_distances_Å": {"its H to the face's Si": 2.65}, "bader_charge_of_the_bound_molecule_e": -0.01, "binding_energy_eV": {"r²SCAN+rVV10": -0.91, "rev-vdW-DF2": -0.8, "optB88-vdW": -1.08, "HSE06-D3(BJ)": -1.05, "ωB97M-V": -1.04, "spread": "0.28 eV (31%)"}, "vibrations": "calculated", "desorption": {"log10_prefactor_per_second_at_250_C": 17.6, "log10_rate_constant_per_second": {"r²SCAN+rVV10": [8.0, 9.8, 11.0], "rev-vdW-DF2": [9.3, 10.9, 12.0], "optB88-vdW": [6.0, 8.2, 9.7], "HSE06-D3(BJ)": [6.3, 8.5, 9.9], "ωB97M-V": [6.5, 8.6, 10.0], "spread": [3.3, 2.7, 2.3]}}}, "fastest_reaction_by_r²SCAN+rVV10_at_250_C": {"equation": "N–H* + Ru(EtCp)₂ → N–Ru(EtCp)* + EtCpH", "doubts": ["Some of these results are doubtful; see the notes after them."], "sort": "exchange of its EtCp with the face's N–H", "lengths_at_its_top_Å": {"N–H, parting": 1.43, "H–C, forming": 1.29, "Ru–N, forming": 2.11}, "barrier_eV": {"r²SCAN+rVV10": 2.53, "rev-vdW-DF2": 2.42, "optB88-vdW": 2.37, "HSE06-D3(BJ)": 2.73, "ωB97M-V": 3.03, "spread": "0.66 eV (26%)"}, "reaction_energy_with_the_by_product_in_the_gas_eV": {"r²SCAN+rVV10": 1.74, "rev-vdW-DF2": 1.67, "optB88-vdW": 1.47, "HSE06-D3(BJ)": 1.69, "ωB97M-V": 1.82, "spread": "0.35 eV (20%)"}, "desorption_barrier_of_the_by_product_eV": {"r²SCAN+rVV10": 0.66, "rev-vdW-DF2": 0.56, "optB88-vdW": 0.74, "HSE06-D3(BJ)": 0.54, "ωB97M-V": 0.48, "spread": "0.26 eV (39%)"}, "vibrations": "calculated", "log10_prefactor_per_second_at_250_C": 12.3, "notes_on_the_results": {"doubts": ["A stretch of its way has no located saddle, and a higher one may lie there.", "A path with a saddle 0.18 eV lower was passed over, for its poorer product or its other stages."]}}, "log10_rate_of_the_fastest_reaction_per_site_per_second": {"r²SCAN+rVV10": [-20.0, -16.4, -14.0], "rev-vdW-DF2": [-20.1, -16.5, -14.1], "optB88-vdW": [-16.2, -13.4, -11.4], "HSE06-D3(BJ)": [-20.8, -17.1, -14.5], "ωB97M-V": [-24.4, -20.1, -17.0], "spread": [8.2, 6.7, 5.6]}, "notes_on_the_results": {"doubts": ["The bound molecule comes within 2.7 Å of its periodic image, so its energy includes that contact."]}}}, "inhibitor_on_the_clean_surfaces": {"Ru(0001)": {"whole_molecule": {"held_by": "2 bonds between its S and the face's Ru", "shortest_distances_Å": {"its S to the face's Ru": 2.31}, "bader_charge_of_the_bound_molecule_e": 0.04, "binding_energy_eV": {"r²SCAN+rVV10": -2.42, "rev-vdW-DF2": -2.12, "optB88-vdW": -2.05, "spread": "0.37 eV (15%)"}, "vibrations": "calculated", "desorption": {"log10_prefactor_per_second_at_250_C": 17.2, "log10_rate_constant_per_second": {"r²SCAN+rVV10": [-10.7, -5.4, -1.8], "rev-vdW-DF2": [-7.1, -2.4, 0.7], "optB88-vdW": [-6.3, -1.8, 1.2], "spread": [4.4, 3.6, 3.0]}}}, "fastest_reaction_by_r²SCAN+rVV10_at_250_C": {"equation": "Et₂S → C₄H₉S* + H*, by C–H scission", "doubts": ["Some of these results are doubtful; see the notes after them."], "sort": "scission of one of its C–H bonds", "lengths_at_its_top_Å": {"C–H, parting": 1.45}, "bader_charge_of_the_gas's_atoms_at_its_end_e": -0.49, "barrier_eV": {"r²SCAN+rVV10": 0.51, "rev-vdW-DF2": 0.52, "optB88-vdW": 0.63, "spread": "0.12 eV (24%)"}, "top_eV": {"r²SCAN+rVV10": -1.91, "rev-vdW-DF2": -1.6, "optB88-vdW": -1.43, "spread": "0.48 eV (25%)"}, "reaction_energy_eV": {"r²SCAN+rVV10": -2.79, "rev-vdW-DF2": -2.41, "optB88-vdW": -2.25, "spread": "0.54 eV (19%)"}, "vibrations": "calculated", "log10_prefactor_per_second_at_250_C": 12.9, "notes_on_the_results": {"doubts": ["By r²SCAN+rVV10 at 250 °C its H could return within a second, so its rate holds only if that H is carried off.", "Its reaction energy is that of a lower form of the product, to which no way was calculated."]}}, "log10_rate_of_the_fastest_reaction_per_site_per_second": {"r²SCAN+rVV10": [5.4, 5.4, 5.3], "rev-vdW-DF2": [5.4, 5.4, 5.3], "optB88-vdW": [5.4, 5.4, 5.3], "spread": [0.0, 0.0, 0.0]}, "other_reactions": [{"equation": "Et₂S → C₂H₅S* + C₂H₅*", "doubts": ["Some of these results are doubtful; see the notes after them."], "r²SCAN+rVV10": {"reaction_energy_eV": -3.11}, "notes_on_the_results": {"doubts": ["Another proposed path, which might be lower, came to nothing in DFT.", "A path with a saddle 1.14 eV lower was passed over, for its poorer product or its other stages."]}}]}, "Si₃N₄": {"cell": "1.16 nm², 105 atoms before the gas, 1×1 k-points and 510 eV", "whole_molecule": {"held_by": "1 hydrogen bond between its S and the face's H", "shortest_distances_Å": {"its S to the face's H": 2.45}, "bader_charge_of_the_bound_molecule_e": 0.01, "binding_energy_eV": {"r²SCAN+rVV10": -0.66, "rev-vdW-DF2": -0.59, "optB88-vdW": -0.77, "HSE06-D3(BJ)": -0.75, "ωB97M-V": -0.71, "spread": "0.18 eV (27%)"}, "vibrations": "calculated", "desorption": {"log10_prefactor_per_second_at_250_C": 16.3, "log10_rate_constant_per_second": {"r²SCAN+rVV10": [9.7, 10.9, 11.8], "rev-vdW-DF2": [10.5, 11.6, 12.4], "optB88-vdW": [8.4, 10.0, 11.0], "HSE06-D3(BJ)": [8.7, 10.1, 11.1], "ωB97M-V": [9.1, 10.5, 11.4], "spread": [2.1, 1.6, 1.4]}}}, "reactions": "None was found, of the sorts that are searched."}}, "inhibitor_layers": {"Ru(0001)": {"form": "a layer of C₂H₅S and C₂H₅ from Et₂S, held by S–Ru bonds (Et₂S → C₂H₅S* + C₂H₅*)", "molecules_in_the_cell": 4, "molecules_per_nm2": 2.5, "height_Å": 5.0, "bonds_to_the_face_of_its_largest_fragment": {"S–Ru": {"for_each_molecule": 3.0, "mean_Å": 2.31}}, "share_of_the_face_hidden_from_above": 0.87, "widest_opening_from_above_Å": 1.4, "widest_opening_with_one_missing_Å": 4.5, "energy_of_adding_the_first_eV": {"r²SCAN+rVV10": -3.36, "rev-vdW-DF2": -2.95, "optB88-vdW": -2.78, "spread": "0.58 eV (17%)"}, "loss_by_heat": {"equation": "C₂H₅S* → C₂H₅* + S*", "doubts": ["Some of these results are doubtful; see the notes after them."], "top_eV": {"r²SCAN+rVV10": 0.63, "rev-vdW-DF2": 0.53, "optB88-vdW": 0.51, "spread": "0.12 eV (19%)"}, "reaction_energy_eV": {"r²SCAN+rVV10": -0.4, "rev-vdW-DF2": -0.35, "optB88-vdW": -0.33, "spread": "0.07 eV (18%)"}, "vibrations": "calculated and estimated", "log10_rate_of_crossing_its_top_per_molecule_per_second": {"r²SCAN+rVV10": [6.2, 7.5, 8.5], "rev-vdW-DF2": [7.3, 8.4, 9.2], "optB88-vdW": [7.6, 8.7, 9.4], "spread": [1.4, 1.2, 0.9]}, "notes_on_the_results": {"doubts": ["By r²SCAN+rVV10 at 250 °C its product mostly falls back, so its rate of crossing is an upper limit on its decomposing by this path.", "In C₂H₅S* → C₂H₅* + S* nothing was followed to the gas. Its products lie where the path ended, which may be far above their lowest places. So the molecule may decompose nearly as fast as it crosses that top.", "The layer is crowded, in that its weakest molecule gains 0.5 eV less than a lone one in r²SCAN+rVV10. Any one molecule's loss can relieve that, so a fast loss may only thin the layer."]}}, "loss_by_H₂": {"equation": "C₂H₅S* + H₂ → C₂H₆S + H*", "doubts": ["Some of these results are doubtful; see the notes after them."], "top_eV": {"r²SCAN+rVV10": 0.85, "rev-vdW-DF2": 0.88, "optB88-vdW": 0.9, "spread": "0.05 eV (6%)"}, "note": "In r²SCAN+rVV10 its top is crossed far faster than this, and the rate is set by the escape of what leaves.", "reaction_energy_with_the_by_product_adsorbed_eV": {"r²SCAN+rVV10": 0.75, "rev-vdW-DF2": 0.78, "optB88-vdW": 0.79, "spread": "0.04 eV (5%)"}, "reaction_energy_with_the_by_product_in_the_gas_eV": {"r²SCAN+rVV10": 1.74, "rev-vdW-DF2": 1.59, "optB88-vdW": 1.63, "spread": "0.15 eV (9%)"}, "vibrations": "calculated", "log10_rate_per_molecule_per_second": {"r²SCAN+rVV10": [-11.6, -7.8, -5.2], "rev-vdW-DF2": [-9.9, -6.4, -4.0], "optB88-vdW": [-10.3, -6.7, -4.3], "spread": [1.7, 1.4, 1.2]}, "notes_on_the_results": {"doubts": ["This is of H₂'s binding. The bound molecule has a bond far longer than in the gas (H–H, by 28%), so it's only loosely called whole.", "The layer is crowded, in that its weakest molecule gains 0.5 eV less than a lone one in r²SCAN+rVV10. Any one molecule's loss can relieve that, so a fast loss may only thin the layer."]}}}, "Si₃N₄": {"no_layer": "No layer was built, since by r²SCAN+rVV10 the whole molecule leaves within a second even at 100 °C, and no reaction that was found would leave a lasting product within an hour at 1 kPa and up to 400 °C."}}, "precursor_on_a_full_layer": {"Ru(0001)": {"note": "These take the layer as given, though r²SCAN+rVV10 doesn't show it to stay at 150 or 250 or 350 °C.", "cell": "1.57 nm², with 160 atoms in the slab and its layer, 2×2 k-points and a cutoff of 510 eV", "not_searched": ["The clean face's reaction Ru(EtCp)₂ → Ru(EtCp)* + EtCp* wasn't searched here."], "whole_molecule": {"held_by": "no bond or hydrogen bond, going by distances", "shortest_distances_Å": {"its H to an inhibitor's H": 2.06}, "height_of_its_Ru_above_the_undisturbed_layer's_highest_heavy_atom_Å": 3.0, "bader_charge_of_the_bound_molecule_e": -0.01, "binding_energy_eV": {"r²SCAN+rVV10": -0.8, "rev-vdW-DF2": -0.71, "optB88-vdW": -1.02, "spread": "0.31 eV (39%)"}, "vibrations": "estimated", "desorption": {"log10_prefactor_per_second_at_250_C": 18.2, "log10_rate_constant_per_second": {"r²SCAN+rVV10": [10.0, 11.6, 12.7], "rev-vdW-DF2": [11.1, 12.5, "at once"], "optB88-vdW": [7.4, 9.5, 10.9], "spread": [3.7, 3.0, null]}}}, "fastest_reaction_by_r²SCAN+rVV10_at_250_C": {"equation": "Ru(EtCp)₂ → C₁₄H₁₇Ru* + H*, by C–H scission", "doubts": ["Some of these results are doubtful; see the notes after them."], "sort": "scission of one of its C–H bonds", "lengths_at_its_top_Å": {"C–H, parting": 1.59}, "barrier_eV": {"r²SCAN+rVV10": 1.49, "rev-vdW-DF2": 1.62, "optB88-vdW": 1.54, "spread": "0.13 eV (9%)"}, "top_eV": {"r²SCAN+rVV10": 0.69, "rev-vdW-DF2": 0.91, "optB88-vdW": 0.52, "spread": "0.39 eV (57%)"}, "reaction_energy_eV": {"r²SCAN+rVV10": 0.26, "rev-vdW-DF2": 0.54, "optB88-vdW": 0.19, "spread": "0.35 eV (135%)"}, "vibrations": "estimated", "log10_prefactor_per_second_at_250_C": 12.2, "notes_on_the_results": {"doubts": ["By r²SCAN+rVV10 at 250 °C its H could return within a second, so its rate holds only if that H is carried off.", "Its saddle wasn't followed down to the reactants and the products.", "The search moved inhibitors by up to 2.1 Å across the face, and the energies include that. No barrier to those moves was calculated, so the layer may block more than this shows."]}}, "log10_rate_of_the_fastest_reaction_per_site_per_second": {"r²SCAN+rVV10": [-9.2, -7.9, -6.9], "rev-vdW-DF2": [-11.8, -10.0, -8.7], "optB88-vdW": [-7.2, -6.2, -5.5], "spread": [4.6, 3.8, 3.2]}}}, "comparison": {"about": "These are calculated steps on ideal slabs, and no forecast of whether or where a film grows, even where the methods agree. A rule that we built on such steps called 22 of 50 published cases of selective deposition rightly (44%), where always saying “no selectivity” gets 25. What follows comes from the same states as the rates above. The precursor's uptake is how often an empty site gains it for at least a second. Where the bound molecule stays that long, every collision is assumed to count, less any that a calculated saddle before that state turns back. Otherwise it's the collisions times the chance of its likeliest reaction that leaves its central atom there. It has a range where a product can fall back or carry that atom off, or where the whole molecule, if it ignored its neighbours, would fill most sites but leaves within a second, as the further step that uses that state up takes a second or no time. Where r²SCAN+rVV10 has a by-product leave within that second, its calculated exit is the further step, and gives no range. By our own criterion the inhibitor stays where a lone molecule takes the layer's form within 100 s at 100 Pa, and then can't return to the gas within a second. A form that loses an H to a metal, or an acidic one to a bare metallic nitride's N or a metal's adsorbed O (whose hop to the metal is assumed), stays instead unless it's over 0.2 eV uphill in free energy, with that H adsorbed or gone as H₂ at 0.1 Pa, and always where we lack the H's energy. The layer is then taken to be complete, unless heat removes one of its molecules, or takes one over the top of a scission on a metal (other than a β hydrogen's), within a second, which may only thin it, and the precursor then has no rate. Nor has it where a form that wouldn't last crosses such a top, or loses one of two fragments other than H, sooner than it returns to the gas. Otherwise, where no form stays the surface is taken to be clean, though a few molecules may still break there, and where only another form does, whose layer wasn't calculated, the precursor has no rate. A layer is full by our own cut-off on what a further molecule gains, and a missing molecule's site is as it was before the inhibitor came. Further bonds, cross-links and reactions of a molecule's leftover ligands are left out, and only a few sorts of loss were searched. A form that has given off a by-product is assumed not to return, though on a hydroxylated oxide it might, by taking a neighbouring OH's proton.", "the_inhibitor's_fate": {"Ru(0001)": {"r²SCAN+rVV10": ["thins or decomposes", "thins or decomposes", "thins or decomposes"], "rev-vdW-DF2": ["thins or decomposes", "thins or decomposes", "thins or decomposes"], "optB88-vdW": ["thins or decomposes", "thins or decomposes", "thins or decomposes"]}, "Si₃N₄": {"r²SCAN+rVV10": ["doesn't stay", "doesn't stay", "doesn't stay"], "rev-vdW-DF2": ["doesn't stay", "doesn't stay", "doesn't stay"], "optB88-vdW": ["doesn't stay", "doesn't stay", "doesn't stay"], "HSE06-D3(BJ)": ["doesn't stay", "doesn't stay", "doesn't stay"], "ωB97M-V": ["doesn't stay", "doesn't stay", "doesn't stay"]}}, "log10_of_the_precursor's_uptake_on_Ru(0001)_over_that_on_Si₃N₄": {"without the inhibitor": {"r²SCAN+rVV10": [24.2, 20.6, 18.1], "rev-vdW-DF2": [24.3, 20.7, 18.2], "optB88-vdW": [20.4, 17.5, 15.5], "spread": [3.9, 3.2, 2.7]}}, "at_250_C": {"the inhibitor": "By r²SCAN+rVV10, on Ru(0001) the inhibitor thins or decomposes, and on Si₃N₄ it doesn't stay. On Ru(0001) heat breaks up a better-held molecule of the layer in very roughly 10^-8 s (C₂H₅S* → C₂H₅* + S*, -0.4 eV), though its fragments may rejoin. What that leaves can differ from the calculated gap. On Ru(0001) the layer's form comes from scission of its C–S bond, but a lone molecule mostly reacts by scission of one of its C–H bonds, from which no way to that form was calculated.", "without the inhibitor": "By r²SCAN+rVV10, on Ru(0001) the precursor binds by 3.2 eV and stays, and is assumed to be taken up at every collision, which is an upper limit, as any barrier on its way in is left out. On Ru(0001) its bound state already has a bond far longer than in the gas, and so is partly reacted. On Si₃N₄ the precursor is taken up by reacting (N–H* + Ru(EtCp)₂ → N–Ru(EtCp)* + EtCpH), at under 10^-10 s⁻¹. On Si₃N₄ part of that reaction's way has no calculated top, so the rate may be too high. On Si₃N₄ that reaction may have an easier way than the one that is given, so the rate may be too low. Its calculated uptake is at least tenfold faster on Ru(0001) by all 3 methods."}}, "run_times": {"about": "Measured hours of all the calculations that this pair draws on, most of which other records share. A card is a GPU.", "programs": ["dft", "dft", "PET-MAD-S 1.6.0", "simple-dftd3 1.7"], "r²SCAN+rVV10": {"core_hours": 3008.89, "card_hours": 0.31}, "rev-vdW-DF2": {"core_hours": 181.58}, "optB88-vdW": {"core_hours": 216.66}, "HSE06-D3(BJ)": {"core_hours": 0.14, "card_hours": 0.04}, "ωB97M-V": {"core_hours": 0.43, "card_hours": 0.07}, "searches, and other runs": {"core_hours": 536.74, "card_hours": 0.15}}}